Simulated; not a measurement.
{"formula": "Ti3Co2Au3", "space_group": "P-62m", "property": "relaxed structure and formation energy", "method": {"name": "r²SCAN", "program": "our DFT code", "known_error": "On magnetic metals in our tests, it missed measured formation enthalpies by 0.08 eV per atom and volumes by 2% on average. Its competing phases and elements may have used any of our builds. Put on one zero, their energies agreed within 0.13 meV per atom in nine of ten, but about one magnetic run in fifty ended in another state."}, "notes": ["A learned potential took the relaxation's first steps, and DFT finished it. No distortion of lower symmetry was looked for, except any that an order of spins or orbitals brings, so the crystal may be unstable against one.", "The values with spin–orbit coupling rest on a further run, with no atom moved and the spins started along c. All the others leave it out. In our tests on six compounds, our DFT code and VASP differed by 0.01 eV per atom on average in the coupling's effect on the formation energy.", "The hull is built from a list of measured and predicted phases of these elements, in the same method. Most of those were relaxed by a learned potential and then loosely by DFT, which in a few left the potential's cell as it was.", "In our tests the cohesive energies of 22 transition metals missed by 0.4 eV per atom on average, and a compound carries its elements' errors in proportion.", "The states at the Fermi level are averaged over about 0.1 eV.", "The formation energy is relative to ω-Ti (lower in r²SCAN than its usual form), ferromagnetic fcc Co (lower in r²SCAN than its usual form) and fcc Au.", "Our list of phases has no other structure of this formula, so none was compared.", "r²SCAN puts the magnetic metals Cr, Fe and Co too low in energy beside many of their compounds, so one that has been made can seem unstable, most of all where that element is among its competing phases. In our tests, the formation energies of CoSb, Co₂P, Zr₂Co, HfCo₂, FeGe, FeSi and Cr₃Si lay about 0.1 to 0.2 eV per atom above measured ones, but those of Pt's alloys with Cr or Fe (CrPt₃, FePt, FePt₃ and Fe₃Pt) lay about as far below.", "r²SCAN can give a metal moments that are too large, or that the real one lacks, and can choose the wrong order."], "values": {"formation_energy_eV_per_atom": -0.392, "energy_above_hull_meV_per_atom": 36, "cohesive_energy_eV_per_atom": 4.61, "band_gap_eV": 0.0, "states_at_fermi_level_per_eV_per_atom": 0.56, "unenhanced_sommerfeld_coefficient_mJ_per_K2_per_mol_of_atoms": 1.32, "density_g_per_cm3": 11.75, "volume_Å3_per_atom": 15.06, "magnetic_order": "ferrimagnetic", "kind_of_order_is_decided_in_this_method": true, "net_moment_μB_per_formula_unit": 0.06, "formation_energy_with_spin_orbit_eV_per_atom": -0.42, "band_gap_with_spin_orbit_eV": 0.0, "states_at_fermi_level_with_spin_orbit_per_eV_per_atom": 0.58, "dimensions_of_bonding": 3, "is_polar": false, "nearest_neighbours_Å": {"Ti–Co": 2.53, "Co–Au": 2.66}, "neighbours": {"Ti": "4 Co at 2.53 Å, 6 Au (2 at 2.77 and 4 at 2.91 Å) and 2 Ti at 2.99 Å", "Co": "6 Ti at 2.53 Å, 3 Au at 2.66 Å and 2 Co at 2.99 Å", "Au": "2 Co at 2.66 Å, 6 Ti (2 at 2.77 and 4 at 2.91 Å) and 4 Au (2 at 2.80 and 2 at 2.99 Å)"}, "lowest_mixture_of_other_formulas": [{"formula": "TiAu2", "space_group": "Cmcm", "share_of_atoms": 0.562, "formation_energy_eV_per_atom": -0.489, "structure_is_from": "our own calculations"}, {"formula": "TiCo", "space_group": "Pm-3m", "share_of_atoms": 0.375, "formation_energy_eV_per_atom": -0.408, "structure_is_from": "the Materials Project"}, {"formula": "Co", "share_of_atoms": 0.062}], "energy_above_that_mixture_meV_per_atom": 36}, "structure": {"cell": {"a": 6.824, "c": 2.987}, "sites": [["Ti", "3f", 0.421, 0, 0], ["Co", "2d", "1/3", "2/3", 0.5], ["Au", "3g", 0.7629, 0, 0.5]], "relaxed_in": "r²SCAN", "before_relaxation": {"source": "a calculated one from the Alexandria database", "space_group": "P-62m", "cell": {"a": 6.874, "c": 2.988}, "sites": [["Ti", "3f", 0.4212, 0, 0], ["Co", "2d", "1/3", "2/3", 0.5], ["Au", "3g", 0.7628, 0, 0.5]]}}, "run_times": {"relaxation_and_ground_state": ["The learned potential PET-OMat, first guess at the structure, which DFT may not use (8 atoms): 8 s on 4 vCPUs (Intel Xeon).", "Our DFT code, r²SCAN single point, 2 runs (spin-polarised): 36 s (8 atoms, 128 k-points) and 67 s (16 atoms, 150 k-points, light settings) on 4 vCPUs (AMD EPYC).", "Our DFT code, r²SCAN single point (16 atoms, 150 k-points, spin-polarised, light settings): 49 s on 16 vCPUs (Intel Xeon).", "Our DFT code, r²SCAN relaxation, 4 runs (8 atoms, spin-polarised): from 17 s (468 k-points, 5 steps) to 28 s (1,088 k-points, 4 steps) on 16 vCPUs, summing to 84 s.", "Our DFT code, r²SCAN single point, 9 runs: from 10 s (8 atoms, 300 k-points, light settings) to 52 s (16 atoms, 150 k-points, spin-polarised, light settings) on 4 vCPUs (AMD EPYC), summing to 4.6 min.", "Our DFT code, r²SCAN single point, 2 runs (spin-polarised): 22 s (8 atoms, 1,088 k-points) and 31 s (16 atoms, 150 k-points, light settings) on 16 vCPUs (AMD EPYC).", "Our DFT code, r²SCAN single point with band energies (8 atoms, 1,088 k-points, bands at 176 k-points, spin-polarised): 25 s on 16 vCPUs (AMD EPYC).", "Our DFT code, r²SCAN single point with density of states (8 atoms, 250 k-points, 2,000-point k-mesh for the density of states, spin-polarised): 15 s on 16 vCPUs (AMD EPYC).", "Our DFT code, r²SCAN+SOC single point with density of states (8 atoms, 250 k-points, 2,000-point k-mesh for the density of states): 33 s on 16 vCPUs (AMD EPYC).", "Together these used 95 vCPU-minutes."]}}